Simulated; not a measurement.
{"material": "amorphous SiO₂/largely crystalline HfO₂ with an oxide layer of 50% Ag and 50% Mg", "family": "dipole layers between amorphous silica and largely crystalline hafnia", "design": {"dopant": "Mg", "codopant": "Ag", "share": 50}, "added_cations_1e14_per_cm2": {"Ag": 3.63, "Mg": 3.63}, "method": "Learned potentials made this structure. NEP89 quenched the two films, and PET-MAD relaxed them, and then, with every mass set to 25 u, melted the middle of the stack at 5000 K, held it at 3200 K for 4.5 ps, cooled it to 1400 K in 9 ps and then to 100 K, and relaxed it. r²SCAN at 500 eV (PAW, Γ point, dipole correction) then relaxed it for up to 12 steps, towards 0.12 eV/Å. Atoms tagged 0 stayed where the potentials put them, and those tagged 2 moved as one body. The undoped stacks' and crystalline oxides' values were calculated beforehand in the DFT code, with the same PAW files. A threshold shift is the vacuum step of a blank, which is the same stack with a layer of HfO₂, less this stack's.", "check_against_measurements": "This method missed its check: for six elements, differences between mean shifts were 0.32 V off, where 0.25 was allowed and predicting no change gives 0.44. That supports a large change's direction, and not its size. The other quantities are unchecked. No measured shift was compared for Ag.", "limits": "There is no silicon channel, gate metal or fixed charge, and the layer was put at the interface by hand. The potentials have no explicit long-range electrostatics. PET-MAD's energies favour large dipoles more than r²SCAN's do, so it probably exaggerates differences between layers. The slab's free faces can set its gap. The melt's height is fixed by an assumed volume for each oxide, which the added thickness mostly repeats.", "note": "This is one small glass. Its step scatters from glass to glass by 0.6 to 1.2 V, depending on the layer, so only the mean of many is a prediction. A state's shares are as the DFT code divides it among the atoms, and another division would give other shares.", "zero_of_the_shifts": "The blank only adds HfO₂ to HfO₂, which should shift nothing, yet its vacuum step lies 0.26 ± 0.05 V from that of the stack with no layer, for an unknown cause. So the zero of these shifts is unsure by about that much, and those from the blank were mostly more negative than the measured ones.", "threshold_shift_of_all_cells_V": {"mean": -0.776, "standard_error": 0.081, "cells": 123, "mean_from_the_stack_with_no_layer": -0.506}, "r2SCAN": {"vacuum_step_hafnia_less_silica_eV": -0.44, "slab_gap_eV": 2.182, "highest_filled_state_shares": {"O": 0.48, "Si": 0.0, "Hf": 0.04, "Mg": 0.0, "Ag": 0.49}, "lowest_empty_state_shares": {"O": 0.45, "Si": 0.01, "Hf": 0.13, "Mg": 0.02, "Ag": 0.39}, "threshold_shift_V": -1.11, "largest_force_left_eV_per_angstrom": 0.077, "dopants": {"Ag": {"effective_coordination_number": 3.74, "oxygen_bond_angstrom": 2.34, "share_of_its_oxygens_on_Si": 0.14, "share_of_its_oxygens_on_Hf": 1.0}, "Mg": {"effective_coordination_number": 4.24, "oxygen_bond_angstrom": 1.989, "share_of_its_oxygens_on_Si": 0.47, "share_of_its_oxygens_on_Hf": 0.88}}, "Si_O_Si_bridges": 43, "oxygens_on_one_Si": 10, "O_O_bonds": 0}, "structure_from_the_learned_potentials": {"cell_angstrom": [10.5, 10.5, 29.0], "elements": "O O Si O O O O O O O Si O O O Si Si O O Si Si O O Si Si O O Si O Si Si O Si Si Si Si Si O Si Si O Si O Si O O O O O Si O O O O O O Si O O O O O O O Si O O Si O O O O O Hf O O Hf O O O O O Hf Hf Hf O Hf O O O O Hf O O O Hf O O Hf Hf O O O O O O O Hf O O O Hf Hf Hf O O O O O O O O Hf O O O Hf Hf Hf O Hf O Hf O O Hf O O O O Hf Hf Hf O O Mg O Mg Ag Ag O Mg O Ag Mg O O O Ag", "tags": "01011101001011010000100101111100011100000000010100001111011111011111100021121221221111222221221111221121121221112112212122112112122221121122122111111111111111", "positions_angstrom": [[8.918, 8.432, 8.678], [3.441, 0.626, 12.511], [9.775, 1.052, 7.445], [8.058, 10.196, 10.417], [9.892, 8.414, 11.201], [5.749, 0.542, 11.338], [4.837, 8.443, 8.276], [6.887, 8.001, 14.324], [6.283, 1.078, 8.892], [0.777, 1.049, 6.857], [8.204, 7.087, 14.751], [5.702, 6.305, 5.848], [0.606, 0.501, 11.47], [4.838, 6.477, 10.253], [7.134, 6.383, 6.72], [0.136, 0.705, 13.023], [3.78, 4.45, 5.593], [2.109, 9.531, 5.732], [1.842, 8.138, 6.574], [5.511, 2.351, 8.246], [9.27, 7.208, 13.522], [2.535, 3.349, 7.547], [4.111, 5.93, 6.244], [7.942, 3.825, 10.69], [6.579, 3.515, 8.024], [9.688, 9.919, 13.358], [0.523, 1.448, 10.157], [3.967, 4.446, 11.806], [10.137, 8.416, 12.798], [8.548, 8.632, 10.245], [4.159, 5.885, 7.868], [8.142, 3.76, 7.746], [2.794, 3.078, 9.116], [2.975, 0.513, 14.076], [2.429, 4.906, 11.457], [10.275, 3.458, 12.141], [8.94, 2.442, 7.145], [2.239, 0.499, 6.43], [9.228, 8.556, 7.088], [8.087, 7.658, 6.318], [5.133, 6.892, 8.711], [8.111, 5.044, 6.721], [3.501, 2.99, 6.282], [4.367, 2.756, 9.315], [4.866, 2.257, 6.772], [0.041, 2.88, 10.684], [2.849, 6.98, 5.925], [6.5, 4.51, 10.844], [3.508, 9.333, 8.606], [3.264, 0.193, 7.712], [6.653, 6.576, 8.262], [2.259, 8.384, 8.143], [7.4, 7.726, 10.824], [2.261, 6.415, 11.909], [3.313, 9.496, 14.564], [4.368, 10.246, 11.503], [0.204, 7.961, 6.63], [2.227, 4.349, 9.961], [7.694, 2.229, 10.852], [5.697, 6.167, 12.715], [4.675, 8.836, 12.199], [1.36, 0.701, 14.058], [8.663, 4.085, 9.257], [6.984, 0.869, 10.35], [3.554, 9.861, 10.137], [8.92, 4.324, 11.933], [5.262, 5.369, 11.38], [1.988, 1.741, 9.566], [9.998, 2.217, 13.168], [9.102, 10.183, 6.836], [2.8, 1.732, 5.5], [9.939, 0.973, 9.064], [10.301, 8.038, 23.074], [3.502, 10.245, 17.401], [8.328, 0.245, 19.854], [6.8, 2.79, 23.076], [3.465, 6.646, 14.191], [1.553, 4.083, 23.448], [3.3, 1.315, 21.686], [3.357, 4.863, 17.624], [10.299, 9.289, 21.49], [3.3, 2.789, 23.074], [2.954, 8.563, 16.373], [1.624, 6.067, 14.141], [2.601, 2.413, 17.844], [8.699, 6.449, 18.163], [8.551, 1.644, 23.5], [3.3, 6.566, 21.688], [6.802, 6.565, 21.688], [8.549, 9.333, 23.448], [8.551, 5.452, 21.975], [0.061, 7.335, 18.5], [10.301, 6.567, 21.684], [1.549, 1.642, 23.498], [1.637, 0.549, 17.906], [7.476, 5.633, 14.873], [1.524, 6.897, 15.953], [8.35, 1.101, 18.157], [3.301, 8.039, 23.075], [5.05, 1.643, 23.5], [5.217, 0.112, 19.9], [5.165, 2.814, 18.822], [10.3, 1.316, 21.688], [5.485, 7.816, 19.328], [8.379, 5.366, 19.832], [5.051, 6.893, 23.5], [1.346, 5.98, 17.821], [6.8, 9.288, 21.492], [10.3, 4.04, 21.494], [8.187, 8.39, 18.408], [6.677, 9.328, 19.464], [5.413, 6.102, 14.742], [6.802, 8.038, 23.075], [10.067, 0.612, 17.414], [8.044, 3.021, 18.264], [5.046, 4.083, 23.449], [8.547, 4.085, 23.45], [6.69, 5.569, 17.865], [6.801, 1.316, 21.688], [4.892, 5.148, 19.81], [8.553, 6.892, 23.5], [5.05, 0.202, 21.975], [1.157, 4.321, 12.492], [2.918, 7.407, 18.145], [3.3, 4.039, 21.49], [3.359, 3.741, 19.37], [6.717, 4.129, 19.331], [1.549, 0.203, 21.973], [1.824, 4.326, 15.152], [5.05, 5.453, 21.976], [5.05, 9.333, 23.448], [8.549, 0.204, 21.975], [6.8, 4.038, 21.492], [1.736, 5.016, 19.658], [4.772, 6.509, 18.161], [1.548, 9.333, 23.446], [3.532, 1.667, 15.06], [4.892, 7.352, 16.304], [3.301, 9.287, 21.491], [10.301, 2.789, 23.076], [3.287, 3.419, 16.006], [1.55, 5.453, 21.976], [1.549, 6.892, 23.5], [10.096, 5.017, 17.458], [3.043, 8.065, 12.818], [1.548, 0.318, 19.763], [9.917, 8.862, 17.271], [1.706, 8.37, 19.994], [6.57, 9.438, 15.917], [4.894, 4.345, 15.363], [6.389, 7.989, 12.358], [1.117, 8.077, 13.341], [8.468, 4.137, 16.144], [4.832, 0.931, 18.235], [6.642, 0.204, 17.614], [8.924, 7.45, 16.143], [1.216, 9.371, 16.804], [10.296, 3.452, 19.338]]}, "structure_after_r2SCAN": {"cell_angstrom": [10.5, 10.5, 29.0], "elements": "O O Si O O O O O O O Si O O O Si Si O O Si Si O O Si Si O O Si O Si Si O Si Si Si Si Si O Si Si O Si O Si O O O O O Si O O O O O O Si O O O O O O O Si O O Si O O O O O Hf O O Hf O O O O O Hf Hf Hf O Hf O O O O Hf O O O Hf O O Hf Hf O O O O O O O Hf O O O Hf Hf Hf O O O O O O O O Hf O O O Hf Hf Hf O Hf O Hf O O Hf O O O O Hf Hf Hf O O Mg O Mg Ag Ag O Mg O Ag Mg O O O Ag", "tags": "01011101001011010000100101111100011100000000010100001111011111011111100021121221221111222221221111221121121221112112212122112112122221121122122111111111111111", "positions_angstrom": [[8.918, 8.432, 8.678], [3.41, 0.661, 12.511], [9.775, 1.052, 7.445], [8.051, 10.225, 10.401], [9.811, 8.414, 11.208], [5.726, 0.535, 11.341], [4.837, 8.443, 8.276], [6.714, 8.06, 14.319], [6.283, 1.078, 8.892], [0.777, 1.049, 6.857], [8.033, 7.161, 14.76], [5.702, 6.305, 5.848], [0.589, 0.512, 11.468], [4.814, 6.484, 10.246], [7.134, 6.383, 6.72], [0.087, 0.74, 13.008], [3.78, 4.45, 5.593], [2.109, 9.531, 5.732], [1.842, 8.138, 6.574], [5.511, 2.351, 8.246], [9.1, 7.295, 13.532], [2.535, 3.349, 7.547], [4.111, 5.93, 6.244], [7.901, 3.842, 10.682], [6.579, 3.515, 8.024], [9.622, 9.969, 13.341], [0.518, 1.456, 10.156], [3.904, 4.46, 11.782], [10.026, 8.446, 12.81], [8.496, 8.65, 10.234], [4.159, 5.885, 7.868], [8.142, 3.76, 7.746], [2.794, 3.078, 9.116], [2.92, 0.557, 14.075], [2.376, 4.945, 11.408], [10.237, 3.477, 12.107], [8.94, 2.442, 7.145], [2.239, 0.499, 6.43], [9.228, 8.556, 7.088], [8.087, 7.658, 6.318], [5.133, 6.892, 8.711], [8.111, 5.044, 6.721], [3.501, 2.99, 6.282], [4.367, 2.756, 9.315], [4.866, 2.257, 6.772], [0.016, 2.888, 10.66], [2.849, 6.98, 5.925], [6.454, 4.523, 10.829], [3.508, 9.333, 8.606], [3.264, 0.193, 7.712], [6.653, 6.576, 8.262], [2.259, 8.384, 8.143], [7.301, 7.781, 10.778], [2.193, 6.456, 11.823], [3.192, 9.525, 14.551], [4.33, 10.262, 11.513], [0.204, 7.961, 6.63], [2.206, 4.366, 9.914], [7.654, 2.247, 10.859], [5.618, 6.162, 12.723], [4.597, 8.847, 12.21], [1.307, 0.759, 14.041], [8.663, 4.085, 9.257], [6.96, 0.88, 10.361], [3.54, 9.875, 10.128], [8.887, 4.348, 11.905], [5.21, 5.374, 11.382], [1.988, 1.748, 9.577], [9.942, 2.245, 13.132], [9.102, 10.183, 6.836], [2.8, 1.732, 5.5], [9.939, 0.973, 9.064], [9.976, 8.123, 23.063], [3.223, 10.3, 17.383], [7.998, 0.347, 19.841], [6.476, 2.875, 23.065], [3.343, 6.664, 14.14], [1.229, 4.168, 23.437], [2.976, 1.4, 21.676], [3.073, 4.927, 17.608], [9.974, 9.375, 21.479], [2.976, 2.874, 23.063], [2.697, 8.627, 16.362], [1.519, 6.07, 14.108], [2.336, 2.461, 17.81], [8.409, 6.555, 18.161], [8.226, 1.73, 23.49], [2.976, 6.651, 21.678], [6.477, 6.65, 21.677], [8.224, 9.418, 23.437], [8.226, 5.538, 21.965], [-0.2, 7.424, 18.489], [9.977, 6.652, 21.674], [1.225, 1.728, 23.488], [1.356, 0.608, 17.876], [7.324, 5.702, 14.888], [1.345, 6.896, 15.897], [8.041, 1.147, 18.134], [2.976, 8.124, 23.064], [4.726, 1.728, 23.489], [4.895, 0.184, 19.876], [4.867, 2.909, 18.772], [9.975, 1.401, 21.677], [5.201, 7.876, 19.309], [8.064, 5.462, 19.82], [4.726, 6.978, 23.489], [1.06, 6.055, 17.802], [6.475, 9.374, 21.481], [9.975, 4.125, 21.483], [7.901, 8.496, 18.4], [6.356, 9.412, 19.46], [5.251, 6.148, 14.764], [6.477, 8.123, 23.064], [9.774, 0.646, 17.425], [7.762, 3.066, 18.301], [4.722, 4.169, 23.438], [8.222, 4.17, 23.439], [6.416, 5.636, 17.84], [6.476, 1.401, 21.678], [4.591, 5.224, 19.795], [8.228, 6.978, 23.49], [4.726, 0.288, 21.964], [1.113, 4.346, 12.442], [2.648, 7.479, 18.115], [2.976, 4.124, 21.479], [3.061, 3.821, 19.361], [6.42, 4.217, 19.323], [1.225, 0.288, 21.962], [1.693, 4.317, 15.088], [4.726, 5.538, 21.965], [4.725, 9.418, 23.438], [8.224, 0.289, 21.964], [6.476, 4.123, 21.481], [1.435, 5.079, 19.625], [4.495, 6.572, 18.14], [1.224, 9.419, 23.435], [3.474, 1.716, 15.054], [4.665, 7.408, 16.292], [2.976, 9.373, 21.48], [9.976, 2.874, 23.065], [3.12, 3.457, 16.021], [1.225, 5.538, 21.965], [1.225, 6.978, 23.49], [9.794, 5.139, 17.415], [2.932, 8.094, 12.787], [1.249, 0.381, 19.727], [9.652, 8.958, 17.286], [1.399, 8.438, 19.987], [6.312, 9.479, 15.912], [4.735, 4.408, 15.421], [6.3, 7.982, 12.34], [1.0, 8.072, 13.329], [8.132, 4.105, 16.188], [4.534, 1.016, 18.217], [6.333, 0.269, 17.596], [8.706, 7.558, 16.155], [0.949, 9.426, 16.74], [9.961, 3.546, 19.324]]}, "run_times": ["melt and quench of 2 cells with the learned potential PET-MAD, 64 runs (158 atoms): 2,712 to 5,168 s each on 4 vCPUs (AMD EPYC, Intel Xeon).", "r²SCAN relaxation, 124 runs (158 atoms): 103 to 993 s each on 16 vCPUs (AMD EPYC, Intel Xeon).", "HSE06 single point, 3 runs (158 atoms): 887 to 1,082 s each on 16 vCPUs (Intel Xeon)."]}